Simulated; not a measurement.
{"formula": "CsMnF3", "space_group": "P6_3/mmc", "property": "Bader charges", "method": {"name": "r²SCAN+U (U = 1.7 eV on Mn), with Bader's analysis of the density", "program": "our DFT code", "known_error": "In our tests on over 100 crystals, our DFT code's and VASP's mean charges of an element differed by 0.01 e in the median, and by about 0.3 e at most, in perchlorates, where our DFT code's match a calculation with all the electrons."}, "notes": ["A Bader charge is not an oxidation state: in a salt it's usually smaller, and in an alloy it also counts how the atoms share the space.", "Our own script averages the atoms' charges, and gives any maximum of the density on a bond between two like atoms of a non-metal or metalloid to those atoms.", "The remaining notes are on the crystal's structure and ground state.", "In our tests on five chlorides and bromides, the gap in r²SCAN with a U was up to 1.5 eV too narrow. We have tested no fluoride, whose gap may be several eV too narrow.", "r²SCAN+U can choose the wrong magnetic order, or give one to a crystal that really has none."], "structure": {"cell": {"a": 6.235, "c": 15.131}, "sites": [["Cs", "2b", 0, 0, 0.25], ["Cs", "4f", "1/3", "2/3", 0.0975], ["Mn", "2a", 0, 0, 0], ["Mn", "4f", "1/3", "2/3", 0.6515], ["F", "6h", 0.5222, 0.0444, 0.25], ["F", "12k", 0.1654, 0.3308, 0.5791]], "relaxed_in": "r²SCAN+U (U = 1.7 eV on Mn)", "starting_structure": "a calculated one from the Materials Project"}, "values": {"mean_charges_e": {"Cs": 0.91, "Mn": 1.64, "F": -0.85}, "mean_basin_volumes_Å3": {"Cs": 31.1, "Mn": 10.0, "F": 14.6}}, "ground_state": {"method": "r²SCAN+U", "program": "our DFT code", "energy_above_hull_meV_per_atom": 0, "magnetic_order": "antiferromagnetic"}, "run_times": {"this_property": ["Our DFT code, r²SCAN+U single point with Bader charges (30 atoms, 108 k-points, spin-polarised): 50 s on 16 vCPUs (AMD EPYC)."]}}